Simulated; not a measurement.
{"formula": "BaRh2Sb", "space_group": "R-3m", "property": "orbital make-up of the electronic states", "method": {"name": "r²SCAN+rVV10, with Löwdin's projections of the states", "program": "our DFT code", "known_error": "In our tests on 61 crystals, our DFT code and VASP agreed within 0.05 eV on a centre and 1 point on a share nine times in ten, but another choice of orbitals often changes a share by 10 to 60% of itself, and typically moves a centre by 0.1 eV, or by 0.3 for an early metal's d and 0.7 for a metal's p."}, "notes": ["Our DFT code projects the states on free atoms' orbitals, made orthogonal by Löwdin's method, and our own script averages over energy, so counts and shares are approximate.", "A shell's centre is the mean energy of the middle 80% of its filled states, over all its element's atoms, and its marks are the means around their 10% and 90% points. Its count includes its share of the bonds, so a formally empty shell has one too.", "Energies are from the Fermi level, and states are counted down to −12 eV, or −17 for Ba 5p, Sb 5s and Sb 5p. A shell may have gaps between its marks, so its centre is a mean and needn't be a level. Weight in a distant band can pull a mark far out, and the centre too.", "Densities of states are of both spins, and are converged to about 5%, except beside narrow peaks and in dips. Those at the Fermi level are averaged over about 0.1 eV, so beside a steep edge they take in its tail.", "The rest of the states lies in shells that aren't named, such as most elements' outer s, or in no orbital, as between the atoms. Most metals' empty p shells aren't projected on, so their neighbours' counts and shares take in part of that weight.", "The empty d shell of Ba is projected on for the shares, and not for the counts.", "The d shell of Ba is wide enough to take in part of the neighbours' states, so its weight at the Fermi level can be too high.", "These states are calculated without spin–orbit coupling, which would split Ba 5p and Sb 5p."], "structure": {"cell": {"a": 4.498, "c": 16.624}, "sites": [["Ba", "3a", 0, 0, 0], ["Rh", "6c", 0, 0, 0.1947], ["Sb", "3b", 0, 0, 0.5]], "relaxed_in": "r²SCAN+rVV10", "starting_structure": "a calculated one from the Alexandria database"}, "values": {"filled_shells": {"Ba 5p": {"electrons_per_atom": 6.0, "centre_eV": -13.53, "lower_mark_eV": -13.7, "upper_mark_eV": -13.1}, "Rh 4d": {"electrons_per_atom": 8.7, "centre_eV": -2.13, "lower_mark_eV": -4.4, "upper_mark_eV": -0.8}, "Sb 5s": {"electrons_per_atom": 1.6, "centre_eV": -10.29, "lower_mark_eV": -10.7, "upper_mark_eV": -6.5}, "Sb 5p": {"electrons_per_atom": 3.6, "centre_eV": -3.76, "lower_mark_eV": -5.4, "upper_mark_eV": -1.0}}, "states_at_the_fermi_level_per_eV_per_atom": 0.42, "mean_states_per_eV_per_atom_in_ranges_from_the_fermi_level": {"−1.5 to 0 eV": 1.25, "−0.3 to 0 eV": 0.36, "0 to 0.3 eV": 0.45, "0 to 1.5 eV": 0.54}, "shares_at_the_fermi_level_percent": {"Rh 4d": 51, "Sb 5p": 20, "Ba 5d": 17, "Sb 5s": 1, "the rest": 12}, "states_at_the_fermi_level_per_eV_per_atom_of_its_element": {"Ba 5d": 0.28, "Rh 4d": 0.42, "Sb 5s": 0.017, "Sb 5p": 0.33}}, "ground_state": {"method": "r²SCAN+rVV10", "program": "our DFT code", "energy_above_hull_meV_per_atom": 81, "magnetic_order": "none"}, "notes_on_the_results": {"notes": ["Within 1.5 eV of the Fermi level the density of states, per eV and atom and averaged over about 0.1 eV, is highest (2.77) at −0.85 eV. It stays above half of that from −1.63 to −0.68 eV, which reaches beyond those 1.5 eV. Within 1.5 eV of the Fermi level it is lowest (0.23) at −0.45 eV."]}, "run_times": {"this_property": ["Our DFT code, r²SCAN+rVV10 single point with density of states, 2 runs (4 atoms, 9×9×9 k-mesh, 17×17×17 k-mesh for the density of states): 15 to 17 s each on 16 vCPUs (AMD EPYC).", "Of these, the runs added for the analysis of the shells (methods run: r²SCAN+rVV10) used 4.0 vCPU-minutes.", "Of these, the runs added for the analysis of the Fermi level (methods run: r²SCAN+rVV10) used 4.5 vCPU-minutes.", "A calculation may also rest on runs that weren't added for it."]}}